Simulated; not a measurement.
{"formula": "NiS", "space_group": "P4_2/mnm", "property": "orbital make-up of the electronic states", "method": {"name": "r²SCAN, with Löwdin's projections of the states", "program": "our DFT code", "known_error": "In our tests on 61 crystals, our DFT code and VASP agreed within 0.05 eV on a centre and 1 point on a share nine times in ten, but another choice of orbitals often changes a share by 10 to 60% of itself, and typically moves a centre by 0.1 eV, or by 0.3 for an early metal's d and 0.7 for a metal's p."}, "notes": ["Our DFT code projects the states on free atoms' orbitals, made orthogonal by Löwdin's method, and our own script averages over energy, so counts and shares are approximate.", "A shell's centre is the mean energy of the middle 80% of its filled states, over all its element's atoms, and its marks are the means around their 10% and 90% points. Its count includes its share of the bonds, so a formally empty shell has one too.", "Energies are from the Fermi level, and states are counted down to −12 eV, or −17 for S 3p. A shell may have gaps between its marks, so its centre is a mean and needn't be a level. Weight in a distant band can pull a mark far out, and the centre too.", "Densities of states are of both spins, and are converged to about 5%, except beside narrow peaks and in dips. Those at the Fermi level are averaged over about 0.1 eV, so beside a steep edge they take in its tail.", "The rest of the states lies in shells that aren't named, such as most elements' outer s, or in no orbital, as between the atoms. Most metals' empty p shells aren't projected on, so their neighbours' counts and shares take in part of that weight."], "values": {"filled_shells": {"Ni 3d": {"electrons_per_atom": 8.7, "centre_eV": -2.33, "lower_mark_eV": -4.9, "upper_mark_eV": -0.8}, "S 3p": {"electrons_per_atom": 4.6, "centre_eV": -4.67, "lower_mark_eV": -6.5, "upper_mark_eV": -1.1}}, "states_at_the_fermi_level_per_eV_per_atom": 0.66, "mean_states_per_eV_per_atom_in_ranges_from_the_fermi_level": {"−1.5 to 0 eV": 0.98, "−0.3 to 0 eV": 0.72, "0 to 0.3 eV": 0.63, "0 to 1.5 eV": 0.62}, "shares_at_the_fermi_level_percent": {"Ni 3d": 59, "S 3p": 34, "the rest": 7}, "states_at_the_fermi_level_per_eV_per_atom_of_its_element": {"Ni 3d": 0.79, "S 3p": 0.46}}, "structure": {"cell": {"a": 6.102, "c": 3.434}, "sites": [["Ni", "4f", 0.1424, 0.1424, 0], ["S", "4g", 0.2062, 0.7938, 0]], "relaxed_in": "r²SCAN", "starting_structure": "a calculated one from the Alexandria database"}, "ground_state": {"method": "r²SCAN", "program": "our DFT code", "energy_above_hull_meV_per_atom": 26, "magnetic_order": "none"}, "notes_on_the_results": {"notes": ["Within 1.5 eV of the Fermi level the density of states, per eV and atom and averaged over about 0.1 eV, is highest (1.44) at −1.40 eV. It stays above half of that from −2.53 to −0.73 eV, which reaches beyond those 1.5 eV. Within 1.5 eV of the Fermi level it is lowest (0.27) at the upper end of that range.", "The remaining notes are on the crystal's structure and ground state.", "The crystal lies 26 meV per atom above another structure of this formula, a measured one (COD 9009240) in space group P6_3/mmc."]}, "run_times": {"this_property": ["Our DFT code, r²SCAN single point with density of states (8 atoms, 360 k-points, 2,299-point k-mesh for the density of states): 9 s on 16 vCPUs (AMD EPYC)."]}}